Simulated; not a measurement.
{"material": "amorphous Al₂Ca₂O₅ on Si", "family": "amorphous insulators on silicon, germanium and other cubic channels", "design": {"channel": "Si", "host": "Al", "guest": "Ca", "share": 0.5, "nitrogen": 0}, "what": "one cell of amorphous Al₂Ca₂O₅", "formula": "Al26Ca26O65", "method": "Quenched from the melt with the learned potential PET-MAD, which also gave the vibrations, and relaxed with its cell in r²SCAN (our DFT code). The gap with vibrations is from one snapshot, so its difference from the gap at rest is noisy. A gap is at Γ. It passes over one filled level for every 20 anions, and up to as many empty ones that are spread over fewer than ten atoms. Our DFT code is version 0.2.0, and VASP is version 6.6.1, in our patched build r10. PET-MAD gives forces in two ways, as the gradient of its energy and by a quicker direct prediction, which needn't agree with it. This cell was quenched with the gradient, and the glasses in the method's own check against measurements with the direct forces. The optical permittivity is from r²SCAN in VASP.", "check_against_measurements": {"summary": "This method failed its check, against internal photoemission from one group on 12 channels and photoemission from seven groups on silicon. Between channels, a change in the insulator's conduction edge over the channel's valence edge was 0.68 eV off (root mean square), where 0.5 was allowed and predicting no change gives 0.70. A change of insulator was 0.69 eV off for electrons, against 0.64, and 0.87 for holes, against 0.92. Without silica, both were about twice as far off as predicting no change. Against internal photoemission, the conduction edges of insulators other than silica lay 0.5 eV too low on silicon, on average, and 0.5 eV too high on germanium. Barriers for holes were 0.7 eV too high on average, and Al₂O₃'s and HfO₂'s on silicon 0.9 to 2.3 eV too high. Nine of the alloy channels weren't compared, SiGe among them. The channel's gap, which the barrier for electrons subtracts, is unchecked, as are the density, the permittivity and the bonds.", "properties": {}}, "caveats": ["By our own rule, a cell is partly crystallised if its cations' strongest Bragg peak is over half a perfect crystal's. Glassy ones have 0.15 to 0.4 of it, and some lie between.", "The hybrid's gaps of these glasses can miss those of real films by about 2 eV either way. Silica's is 9.9 eV against a measured 8.9 (Afanas'ev and Stesmans, 2000)."], "quench_ps": 13.8, "partly_crystallised": false, "density_g_cm3": 2.928, "optical_permittivity_zz": 2.888, "gap_ev": {"r2scan": 3.958, "hse06": 4.952, "dielectric_dependent_pbe0": 6.574, "dielectric_dependent_pbe0_with_vibrations": 6.344}, "cations": {"Al": {"anions_around": 4.038, "median_bond_angstrom": 1.764}, "Ca": {"anions_around": 5.692, "median_bond_angstrom": 2.377}}, "largest_force_left_ev_angstrom": 0.03, "structure_from_learned_potential": {"lattice_angstrom": [[11.669, 0.0, 0.0], [0.0, 11.669, 0.0], [0.0, 0.0, 11.669]], "sites_fractional": [["O", 0.1443, 0.6013, 0.6069], ["O", 0.7238, 0.4487, 0.6723], ["Ca", 0.6291, 0.8121, 0.2601], ["O", 0.5928, 0.6966, 0.4345], ["Al", 0.1354, 0.8449, 0.7895], ["Al", 0.5077, 0.2087, 0.8564], ["Al", 0.8422, 0.0329, 0.281], ["Al", 0.7182, 0.3334, 0.7683], ["O", 0.9638, 0.4279, 0.7313], ["Ca", 0.2912, 0.5309, 0.1708], ["O", 0.2878, 0.1894, 0.1085], ["Al", 0.589, 0.0736, 0.3596], ["Ca", 0.5716, 0.8528, 0.5751], ["O", 0.798, 0.8098, 0.9824], ["Al", 0.6771, 0.8971, 0.9594], ["Ca", 0.7437, 0.6146, 0.5304], ["Al", 0.0666, 0.4786, 0.0884], ["O", 0.817, 0.1714, 0.2144], ["O", 0.1856, 0.7028, 0.2201], ["Al", 0.8757, 0.2466, 0.3345], ["O", 0.1414, 0.8939, 0.0738], ["Al", 0.8529, 0.4376, 0.0], ["O", 0.4279, 0.822, 0.2688], ["Al", 0.1088, 0.3667, 0.3234], ["O", 0.2393, 0.0634, 0.5843], ["O", 0.9226, 0.1086, 0.3916], ["Al", 0.7753, 0.6701, 0.0216], ["Ca", 0.972, 0.2519, 0.8274], ["O", 0.3925, 0.5799, 0.5211], ["O", 0.3703, 0.2725, 0.3399], ["O", 0.1708, 0.2264, 0.7722], ["O", 0.5274, 0.104, 0.2253], ["O", 0.7765, 0.4389, 0.1298], ["Al", 0.3954, 0.2612, 0.0406], ["O", 0.573, 0.8341, 0.8699], ["O", 0.74, 0.6547, 0.1703], ["O", 0.0023, 0.832, 0.8533], ["O", 0.9293, 0.945, 0.2034], ["O", 0.7863, 0.3551, 0.8998], ["Al", 0.4662, 0.3673, 0.2732], ["Ca", 0.3337, 0.5868, 0.9095], ["Ca", 0.511, 0.4561, 0.6722], ["Ca", 0.0671, 0.729, 0.0163], ["Ca", 0.4127, 0.1683, 0.5246], ["O", 0.9617, 0.3522, 0.2801], ["O", 0.143, 0.2132, 0.2978], ["O", 0.0248, 0.1248, 0.972], ["O", 0.1568, 0.5593, 0.0019], ["Ca", 0.0955, 0.148, 0.4732], ["O", 0.5994, 0.1882, 0.4597], ["Ca", 0.5699, 0.5456, 0.1058], ["Al", 0.1472, 0.0936, 0.7085], ["Ca", 0.6771, 0.2601, 0.1234], ["O", 0.7589, 0.194, 0.7272], ["O", 0.3851, 0.8617, 0.6473], ["O", 0.5732, 0.3283, 0.8054], ["O", 0.4503, 0.5195, 0.2996], ["O", 0.4447, 0.3783, 0.1194], ["Ca", 0.3182, 0.6774, 0.672], ["Al", 0.8348, 0.5406, 0.2352], ["O", 0.8013, 0.2978, 0.4544], ["Ca", 0.84, 0.8408, 0.74], ["O", 0.6916, 0.7084, 0.7069], ["Al", 0.5081, 0.0378, 0.091], ["O", 0.7506, 0.005, 0.8838], ["O", 0.718, 0.9709, 0.6455], ["O", 0.6193, 0.9364, 0.0905], ["O", 0.4723, 0.6208, 0.7772], ["Ca", 0.0967, 0.5408, 0.7922], ["O", 0.9846, 0.5762, 0.1878], ["O", 0.3688, 0.309, 0.6393], ["O", 0.0534, 0.7288, 0.4103], ["Al", 0.3752, 0.933, 0.3529], ["Al", 0.2819, 0.176, 0.2582], ["O", 0.1554, 0.3946, 0.1729], ["O", 0.6129, 0.3419, 0.2841], ["Al", 0.2885, 0.3169, 0.7671], ["O", 0.5352, 0.0848, 0.7793], ["O", 0.6602, 0.6153, 0.9396], ["O", 0.3685, 0.2654, 0.8904], ["O", 0.9174, 0.6897, 0.6256], ["Ca", 0.1078, 0.8941, 0.264], ["Al", 0.6869, 0.0634, 0.7612], ["Al", 0.655, 0.3268, 0.4294], ["Ca", 0.2049, 0.0527, 0.9873], ["Al", 0.2595, 0.9122, 0.5802], ["Al", 0.5128, 0.5667, 0.4314], ["Al", 0.0788, 0.6273, 0.3023], ["O", 0.2705, 0.8639, 0.4396], ["O", 0.4867, 0.9898, 0.4381], ["O", 0.7118, 0.9847, 0.3427], ["Ca", 0.0351, 0.229, 0.1277], ["Al", 0.595, 0.6916, 0.8231], ["O", 0.1354, 0.8323, 0.6326], ["O", 0.4123, 0.6388, 0.0697], ["Ca", 0.3305, 0.8112, 0.102], ["O", 0.1663, 0.5147, 0.3565], ["O", 0.5907, 0.4507, 0.4868], ["O", 0.5268, 0.1773, 0.0093], ["Ca", 0.4117, 0.9316, 0.8269], ["O", 0.093, 0.3376, 0.4783], ["Al", 0.0533, 0.7119, 0.5618], ["Ca", 0.8292, 0.565, 0.7737], ["O", 0.2819, 0.0305, 0.2912], ["O", 0.3923, 0.9781, 0.0163], ["Ca", 0.8251, 0.1143, 0.5625], ["Ca", 0.2393, 0.4469, 0.5412], ["O", 0.9883, 0.3778, 0.0114], ["O", 0.2273, 0.7383, 0.8431], ["Ca", 0.9343, 0.4284, 0.539], ["Ca", 0.9349, 0.9633, 0.0031], ["Ca", 0.3044, 0.6891, 0.3779], ["O", 0.8393, 0.5438, 0.383], ["O", 0.2014, 0.9823, 0.7992], ["O", 0.2675, 0.4644, 0.771], ["O", 0.8892, 0.584, 0.9669], ["O", 0.0082, 0.1037, 0.6521]]}, "structure_after_r2scan": {"lattice_angstrom": [[11.607, -0.155, -0.085], [-0.155, 11.714, 0.078], [-0.085, 0.078, 11.611]], "sites_fractional": [["O", 0.135, 0.593, 0.6128], ["O", 0.7198, 0.4563, 0.6802], ["Ca", 0.6298, 0.8159, 0.2563], ["O", 0.5897, 0.6961, 0.4299], ["Al", 0.1401, 0.8401, 0.7902], ["Al", 0.5063, 0.2038, 0.8568], ["Al", 0.8396, 0.0381, 0.282], ["Al", 0.7187, 0.3364, 0.7728], ["O", 0.9518, 0.4224, 0.738], ["Ca", 0.2943, 0.5303, 0.1727], ["O", 0.2836, 0.1905, 0.1081], ["Al", 0.5877, 0.0744, 0.362], ["Ca", 0.5713, 0.8552, 0.5746], ["O", 0.8001, 0.8102, 0.9861], ["Al", 0.6811, 0.8978, 0.959], ["Ca", 0.7441, 0.6191, 0.5264], ["Al", 0.0679, 0.4782, 0.0907], ["O", 0.8139, 0.1753, 0.2133], ["O", 0.1926, 0.7032, 0.2209], ["Al", 0.8742, 0.2523, 0.3336], ["O", 0.1326, 0.8919, 0.0725], ["Al", 0.8522, 0.4381, 0.9986], ["O", 0.4297, 0.8331, 0.264], ["Al", 0.1093, 0.3668, 0.3244], ["O", 0.2367, 0.0596, 0.5839], ["O", 0.918, 0.1158, 0.3937], ["Al", 0.7764, 0.6693, 0.0217], ["Ca", 0.9661, 0.2403, 0.8246], ["O", 0.3928, 0.5792, 0.5206], ["O", 0.3725, 0.2698, 0.3393], ["O", 0.1649, 0.223, 0.7658], ["O", 0.5192, 0.0963, 0.2286], ["O", 0.7795, 0.4438, 0.1302], ["Al", 0.395, 0.2586, 0.0395], ["O", 0.5733, 0.8323, 0.8724], ["O", 0.744, 0.6559, 0.1716], ["O", 0.0049, 0.8197, 0.8485], ["O", 0.9295, 0.9529, 0.2086], ["O", 0.7738, 0.3447, 0.9149], ["Al", 0.4681, 0.3654, 0.2703], ["Ca", 0.3379, 0.5868, 0.9109], ["Ca", 0.5109, 0.4567, 0.6739], ["Ca", 0.0611, 0.7237, 0.0158], ["Ca", 0.4147, 0.1697, 0.5273], ["O", 0.9626, 0.356, 0.2763], ["O", 0.1413, 0.2149, 0.2999], ["O", 0.0254, 0.1241, 0.9733], ["O", 0.1579, 0.5605, 0.0017], ["Ca", 0.0925, 0.1478, 0.4743], ["O", 0.603, 0.1892, 0.4604], ["Ca", 0.5721, 0.5471, 0.1099], ["Al", 0.1441, 0.0875, 0.7075], ["Ca", 0.6816, 0.2679, 0.1141], ["O", 0.7609, 0.1985, 0.7295], ["O", 0.3864, 0.8606, 0.6457], ["O", 0.5707, 0.3231, 0.8005], ["O", 0.4528, 0.5159, 0.2978], ["O", 0.4449, 0.3781, 0.1156], ["Ca", 0.3172, 0.6766, 0.6705], ["Al", 0.8384, 0.5431, 0.2363], ["O", 0.8035, 0.3038, 0.4542], ["Ca", 0.8462, 0.8513, 0.7308], ["O", 0.6931, 0.7167, 0.7057], ["Al", 0.5091, 0.0361, 0.0917], ["O", 0.7574, 0.0035, 0.8804], ["O", 0.7146, 0.9769, 0.644], ["O", 0.6239, 0.9416, 0.0882], ["O", 0.4724, 0.6212, 0.7746], ["Ca", 0.095, 0.5246, 0.8008], ["O", 0.9894, 0.5781, 0.1872], ["O", 0.3647, 0.3094, 0.6371], ["O", 0.0557, 0.7258, 0.4098], ["Al", 0.3745, 0.9403, 0.3482], ["Al", 0.2781, 0.1766, 0.2584], ["O", 0.158, 0.3949, 0.1739], ["O", 0.6153, 0.3425, 0.2811], ["Al", 0.2868, 0.3122, 0.7658], ["O", 0.5356, 0.0809, 0.7827], ["O", 0.66, 0.6148, 0.9383], ["O", 0.3659, 0.2558, 0.8883], ["O", 0.9147, 0.6924, 0.6203], ["Ca", 0.1072, 0.8924, 0.2659], ["Al", 0.6874, 0.0654, 0.7617], ["Al", 0.6569, 0.3295, 0.428], ["Ca", 0.2049, 0.0524, 0.9874], ["Al", 0.2618, 0.9105, 0.5758], ["Al", 0.5126, 0.5629, 0.4313], ["Al", 0.0856, 0.6271, 0.3037], ["O", 0.2722, 0.8628, 0.4354], ["O", 0.4826, 0.9939, 0.4427], ["O", 0.709, 0.9864, 0.3453], ["Ca", 0.0333, 0.2291, 0.1273], ["Al", 0.5964, 0.6937, 0.8214], ["O", 0.1405, 0.8254, 0.6325], ["O", 0.416, 0.6416, 0.0727], ["Ca", 0.3256, 0.8092, 0.0979], ["O", 0.17, 0.5138, 0.3577], ["O", 0.5911, 0.449, 0.4868], ["O", 0.5262, 0.1771, 0.0115], ["Ca", 0.409, 0.9224, 0.8293], ["O", 0.0895, 0.3371, 0.4796], ["Al", 0.0534, 0.708, 0.5617], ["Ca", 0.8303, 0.5784, 0.7706], ["O", 0.2728, 0.031, 0.2897], ["O", 0.3907, 0.9772, 0.0164], ["Ca", 0.8187, 0.1215, 0.5607], ["Ca", 0.2383, 0.4472, 0.5431], ["O", 0.988, 0.3803, 0.0094], ["O", 0.2427, 0.746, 0.8472], ["Ca", 0.9378, 0.4344, 0.541], ["Ca", 0.9403, 0.9593, 0.0089], ["Ca", 0.3209, 0.6957, 0.3718], ["O", 0.8419, 0.545, 0.3847], ["O", 0.1999, 0.9806, 0.8014], ["O", 0.2682, 0.4588, 0.7758], ["O", 0.889, 0.5853, 0.9649], ["O", 0.002, 0.0906, 0.6532]]}, "run_times": ["r²SCAN and HSE06 on the channel's crystal in our DFT code (8 atoms): 26 s on 16 vCPUs (Intel Xeon).", "melt and quench of the insulator on the channel with PET-MAD, 10 runs (230 atoms): 615 to 1,868 s each on 16 vCPUs (AMD EPYC, Intel Xeon).", "r²SCAN relaxation of the stack in our DFT code, 10 runs (230 atoms): 117 to 334 s each on 16 vCPUs (AMD EPYC, Intel Xeon).", "melt, quench and vibrations of the glass with PET-MAD, on its energy's gradient, 6 runs (117 atoms): 3,481 to 6,362 s each on 4 vCPUs (AMD EPYC).", "r²SCAN relaxation of the glass in our DFT code, 6 runs (117 atoms): 161 to 256 s each on 16 vCPUs (AMD EPYC, Intel Xeon).", "levels of the glass in our DFT code, once with HSE06 and twice with dielectric-dependent PBE0, 6 runs (117 atoms): 196 to 390 s each on 16 vCPUs (AMD EPYC, Intel Xeon)."]}